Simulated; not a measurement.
{"fragment": "Ir(Me-amd)(CO)2", "formula": "IrC6H9N2O2", "covered_by": "Zn*, 25 in the cell, or 15.5 a nm²", "abbreviations": {"Me-amd": "N,N'-dimethylacetamidinate, C4H9N2"}, "face": "Ir(111)", "about": "Part of a network of reactions for the thermal atomic layer deposition of Ir on itself. The slab was cut from the crystal at rev-vdW-DF2's lattice (a = 3.859 Å), and is 11.1 Å thick, with its lowest 67% of atoms held. In rev-vdW-DF2's tests of this slab with Cl, CO and an adatom, a finer k-mesh than the energies' moved an energy of adsorption by up to 0.02 eV (1.0%), a wider cell (where the site was the same) by 0.05 eV (2.3%), and more held layers by 0.06 eV (2.9%), where the percentages are of those energies' mean size.", "method": "Plane-wave PAW DFT in our DFT code. rev-vdW-DF2 made the structures and vibrations, from starts that learned potentials proposed, and r²SCAN+rVV10, optB88-vdW and RPBE are single points on those structures. optB88-vdW is close kin to rev-vdW-DF2, so their agreement shows little. RPBE has no dispersion, so it binds large fragments too weakly, to the slab and to each other. A star marks what is adsorbed. Energies are electronic, with no zero-point energy unless they say so. PET-MAD ran with D3 dispersion. The slab is Ir150, with its lowest 100 atoms held, in a cell of 1.61 nm² by 30 Å, with a dipole correction. Its k-mesh is 2×2 shifted for structures and 3×3 shifted for energies, which are extrapolated from a Gaussian smearing of 0.2 eV. Each energy had a search for lower electronic states. rev-vdW-DF2's also tested for a magnet, and the other methods have spin only where it found one. In a bond or a structure the slab's atoms are marked (s) and the layer's (l), and z is from the slab's highest atom under the layer alone. Atoms count as bonded within 1.22 times the sum of their covalent radii plus 0.1 Å, and hollows of different stacking aren't told apart. Wavenumbers are with the slab held still, so by the reduced mass the stretch of a bond to one of its atoms is too low, by up to about half where that atom is much the lighter. The layer is held still too, so the stretch of a heavy atom's bond to one of its light atoms can be several times too low. The layer serves as the surface. Its atoms stay near their places in the lowest arrangement found in which all touch the slab, and none of the slab's moves by over about 1.8 Å. Each energy is taken against that layer alone. Whatever the equation names is added to the whole layer. Whether such a layer would form, or last at a process's temperature, isn't tested here.", "the_layer_alone_in_rev-vdW-DF2": {"copies_by_their_bonds": {"Zn to 3 Ir": 25}, "contacts_of_bonding_length_between_copies": {"Zn–Zn": 75}}, "known_errors": ["Against 9 binding energies of H, O and small molecules on Ru, Rh and Ir, derived from measurements, the mean absolute error was 0.33 eV (29% of the mean size) in rev-vdW-DF2, 0.49 (43%) in r²SCAN+rVV10, 0.33 (29%) in optB88-vdW and 0.29 (25%) in RPBE. In rev-vdW-DF2, all of them were too strong. RPBE's error is mostly that of NH₃ and two alkanes, which it binds too weakly or not at all. In rev-vdW-DF2, 7 differences between them of over 0.2 eV (0.61 on average) were 25% off, and 100% had the right sign. So rev-vdW-DF2 missed our pass mark (0.2 eV and 25%, with differences under 50% off and 85% right in sign). Trends between faces are barely tested. No measured case had a halogen, a precursor or a large ligand, or was on Mo or a compound.", "In all 26 whole reactions that were checked against tabulated enthalpies (of metal halides, carbonyls and RuO₄), all four methods put the way from the gaseous precursor to the film too far uphill, by a mean 1.6 to 1.9 eV a molecule (47% to 57% of the mean size). Their spread doesn't show this error, and how it's shared among the steps is unknown.", "That check is of clean faces. Among spectators only two values were checked, water's binding among O on Ru and CO's barrier to burning among O on Rh (with 0.44 of a layer, against the measured 0.5), and the mean absolute error was 0.18 eV (20% of the mean size) in rev-vdW-DF2, 0.33 (37%) in r²SCAN+rVV10, 0.18 (21%) in optB88-vdW and 0.27 (30%) in RPBE. These are too few for a pass.", "A lower arrangement may exist. A fragment that is no step's reactant has seldom had such a start.", "Of 161 random states and tops on covered faces, a search twice as long from another seed found one lower by over 0.1 eV for 29 (18%), by 1.12 eV at most, and only a higher one for 25. It found one for 1 of the 2 that had none.", "In 14 random cases with no spin in the narrower cells, VASP's r²SCAN+rVV10 gave the saddles' heights over their two ends within 0.008 eV of this program's on average (1.0% of their mean size), and 0.04 eV at worst."], "search": "The learned potential PET-MAD relaxed 112 starts, and then 96 changes to the lowest. The starts brought the free molecule down onto the layer, and as that could bond its centre to the surface, 72 more were docked. Another learned potential relaxed the lowest again, with more starts. DFT relaxed 4 of the proposed structures.", "reaction": "Ir(Me-amd)(CO)2(g) → Ir(Me-amd)(CO)2*", "its_energy_eV": {"covered": {"rev-vdW-DF2": -1.31, "r²SCAN+rVV10": -1.77, "optB88-vdW": -1.42, "RPBE": 0.57, "range": "2.34 eV, 185% of their mean size (0.46 eV without RPBE)", "signs": "differ, but only by RPBE's"}, "clean": {"rev-vdW-DF2": -3.39, "r²SCAN+rVV10": -3.96, "optB88-vdW": -3.36, "RPBE": -1.46}}, "rise_from_the_clean_face_eV": {"rev-vdW-DF2": 2.08, "r²SCAN+rVV10": 2.19, "optB88-vdW": 1.94, "RPBE": 2.03, "range": "0.25 eV, 12% of their mean size (0.25 eV without RPBE)", "signs": "agree"}, "in_rev-vdW-DF2": {"bonded": "Ir to 2 Zn; N to 1 Zn", "bonded_on_the_clean_face": "Ir to 3 Ir; C to 1 Ir (×2)", "bonds_to_the_slab_Å": {"Ir1–Zn(l)": [2.64, 2.68], "N6–Zn(l)": [2.23]}, "own_bonds_Å": {"Ir1–N6": 2.19, "C2–N6": 1.47, "N6–C7": 1.4, "C7–C8": 1.49, "Ir1–N12": 2.16, "C7–N12": 1.3, "N12–C13": 1.45, "Ir1–C17": 1.89, "C17–O18": 1.16, "Ir1–C19": 1.87, "C19–O20": 1.16}, "bader_charge_e": -0.37, "bader_charges_e": {"Ir1": 0.44, "C2": 0.31, "N6": -1.06, "C7": 0.96, "C8": 0.01, "N12": -1.15, "C13": 0.35, "C17": 0.92, "O18": -1.12, "C19": 0.87, "O20": -1.12}, "work_function_eV": {"the_layer_alone": 4.69, "with_it": 4.02}, "wavenumbers_cm-1": "33 39 53 62 81 85 88 92 104 114 119 135 182 198 220 244 285 318 324 347 385 419 463 466 522 531 549 568 597 772 922 997 1020 1084 1095 1105 1130 1147 1285 1351 1384 1393 1412 1413 1420 1429 1436 1443 1606 1940 1981 2901 2927 2933 2973 2979 2985 2996 3003 3030", "structure_Å": "Ir1 0.00 0.00 4.42; C2 1.06 -2.94 5.12; H3 1.14 -2.65 6.18; H4 0.89 -4.03 5.05; H5 2.03 -2.74 4.64; N6 0.00 -2.18 4.44; C7 -1.24 -2.25 5.08; C8 -1.80 -3.50 5.66; H9 -2.89 -3.50 5.63; H10 -1.44 -4.38 5.11; H11 -1.49 -3.61 6.72; N12 -1.74 -1.05 5.13; C13 -3.02 -0.68 5.69; H14 -3.73 -1.52 5.72; H15 -2.88 -0.30 6.72; H16 -3.46 0.12 5.09; C17 1.64 0.12 5.35; O18 2.68 0.23 5.87; C19 -0.42 1.78 4.82; O20 -0.71 2.78 5.32; Zn(l) -1.47 -0.23 2.19; Zn(l) 1.40 -0.22 2.20; Zn(l) -0.06 -2.65 2.26"}, "run_times": ["a search for a fragment's layers with the learned potential PET-MAD (179 atoms): 5,122 s on 16 vCPUs (AMD EPYC).", "anneals by molecular dynamics, and relaxations with a learned potential, and not DFT (175 atoms): 144 s on one shared H100.", "relaxations with a learned potential, and not DFT, 2 runs (175 to 195 atoms): 4 to 37 s each on one shared H100.", "rev-vdW-DF2 relaxation of a slab in our DFT code, 6 runs (175 to 195 atoms): 151 to 1,039 s each on 16 vCPUs (AMD EPYC, Intel Xeon).", "a run of our DFT code that needed more memory, 3 runs (175 to 195 atoms): 319 to 363 s each on 16 vCPUs (AMD EPYC, Intel Xeon).", "rev-vdW-DF2 single point on a slab in our DFT code, with a search for lower electronic states, 2 runs (175 atoms): 1,021 to 1,450 s each on 32 vCPUs (AMD EPYC, Intel Xeon).", "a search for a fragment's poses with the learned potential PET-MAD (195 atoms): 3,213 s on 16 vCPUs (Intel Xeon).", "r²SCAN+rVV10 single point on a slab in our DFT code, with a search for lower electronic states, 2 runs (175 to 195 atoms): 1,461 to 1,495 s each on 16 vCPUs (AMD EPYC, Intel Xeon).", "optB88-vdW single point on a slab in our DFT code, with a search for lower electronic states, 2 runs (175 to 195 atoms): 445 to 470 s each on 16 vCPUs (Intel Xeon).", "RPBE single point on a slab in our DFT code, with a search for lower electronic states, 2 runs (175 to 195 atoms): 221 to 270 s each on 16 vCPUs (AMD EPYC).", "rev-vdW-DF2 single point on a slab in our DFT code, with a search for lower electronic states (175 atoms): 119 s on 16 vCPUs (AMD EPYC).", "a run of our DFT code that needed more memory (195 atoms): 1,433 s on 32 vCPUs (AMD EPYC).", "rev-vdW-DF2 single point on a slab in our DFT code, with a search for lower electronic states (195 atoms): 955 s on 60 vCPUs (AMD EPYC).", "rev-vdW-DF2 force constants of an adsorbate by finite differences in our DFT code, 4 runs (195 atoms): 1,781 to 2,901 s each on 16 vCPUs (AMD EPYC, Intel Xeon)."]}